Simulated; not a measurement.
{"formula": "SnBS3", "space_group": "P2_1/c", "property": "spin–orbit splittings at the band edges", "method": {"name": "r²SCAN with spin–orbit coupling", "program": "dft", "known_error": "In our tests on 11 semiconductors with no atom heavier than tellurium, r²SCAN's split-off energies were typically 5% under the measured ones (in Carrier and Wei, arXiv:cond-mat/0403409), while its gaps are usually too narrow, and its spin splittings have had only one test against measurement (Sakano et al., arXiv:1205.3005)."}, "notes": ["The bands, and so the gap, were made self-consistent with spin–orbit coupling, with no atom moved.", "The crystal has an inversion, which with time reversal keeps every level twofold, so no band's spins are split.", "Coordinates of k are in the reciprocal axes of the conventional cell.", "The remaining notes are on the crystal's structure and ground state.", "The gap in r²SCAN+rVV10 is typically 20 to 30% too narrow, by our tests."], "values": {"r²SCAN_gap_without_the_coupling_eV": 1.98, "r²SCAN_gap_with_the_coupling_eV": 1.96, "valence_top_at": "near k = (0.5, 0.33, 0)", "conduction_bottom_at": "near k = (0.5, 0.46, 0)", "valence_spin_splitting_meV": 0, "valence_spin_splitting_coefficient_α_eV_Å": 0, "conduction_spin_splitting_meV": 0, "conduction_spin_splitting_coefficient_α_eV_Å": 0}, "structure": {"cell": {"a": 7.852, "b": 6.329, "c": 10.783, "beta": 128.55}, "sites": [["Sn", "4e", 0.1361, 0.2428, 0.2015], ["B", "4e", 0.41, 0.6543, 0.4139], ["S", "4e", 0.1252, 0.6773, 0.219], ["S", "4e", 0.4109, 0.0982, 0.5186], ["S", "4e", 0.4252, 0.5637, 0.5926]], "relaxed_in": "r²SCAN+rVV10", "starting_structure": "a calculated one from the Alexandria database"}, "ground_state": {"method": "r²SCAN+rVV10", "program": "dft", "energy_above_hull_meV_per_atom": 114, "magnetic_order": "none"}, "notes_on_the_results": {"notes": ["Without the coupling, neither edge is a threefold level that lies clear of the other bands, so no split-off energy is given."]}, "run_times": {"this_property": ["r²SCAN single point (20 atoms, 24 k-points): 11 s on 4 vCPUs (AMD EPYC).", "r²SCAN single point (20 atoms, 90 k-points): 8 s on 16 vCPUs (AMD EPYC).", "r²SCAN single point with band energies, 4 runs (20 atoms, 24 k-points): from 8 s (bands at 21 k-points) to 10 s (bands at 40 k-points) on 16 vCPUs (AMD EPYC), summing to 36 s.", "r²SCAN single point with band energies, 2 runs (20 atoms, 24 k-points): 12 s (bands at 8 k-points) and 16 s (bands at 15 k-points) on 4 vCPUs (AMD EPYC).", "r²SCAN+SOC single point with band energies (20 atoms, 24 k-points, with a search for the band edges over many further k-points): 17 s on 16 vCPUs (AMD EPYC).", "Together these used 19 vCPU-minutes."]}}